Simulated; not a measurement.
{"formula": "CaMo2Ge2C", "space_group": "P4/mmm", "property": "plasma frequency and Fermi velocity", "method": {"name": "r²SCAN", "program": "The DFT code and BoltzTraP2 26.3.1", "known_error": "In our tests on 28 metals, its plasma frequencies missed the measured ones by 13% in the median and were mostly too high, most of all in the magnets Fe and FeSn, at 1.7 and 2.6 times the measured."}, "notes": ["BoltzTraP2 interpolated the bands from 468 irreducible k-points. The sums over the Fermi surface are at 300 K, without spin–orbit coupling. The plasma frequency is Drude's, unscreened. All electrons are taken to have one mean free path λ, which isn't calculated. Correlations that make electrons heavier are left out."], "values": {"plasma_frequency_eV": 3.6, "rms_fermi_velocity_1e5_m_per_s": 4.37, "resistivity_times_mean_free_path_1e-16_ohm_m2": 17.7, "lowest_plasma_frequency_eV": 2.3, "highest_plasma_frequency_eV": 4.1, "resistivity_times_mean_free_path_along_best_axis_1e-16_ohm_m2": 13.3, "resistivity_times_mean_free_path_along_worst_axis_1e-16_ohm_m2": 49.8}, "structure": {"cell": {"a": 4.196, "c": 5.658}, "sites": [["Ca", "1a", 0, 0, 0], ["Mo", "2e", 0, 0.5, 0.5], ["Ge", "2h", 0.5, 0.5, 0.2178], ["C", "1b", 0, 0, 0.5]], "relaxed_in": "r²SCAN", "starting_structure": "a calculated one from the Alexandria database"}, "ground_state": {"method": "r²SCAN", "program": "dft", "energy_above_hull_meV_per_atom": 79, "magnetic_order": "none"}, "notes_on_the_results": {"notes": ["The plasma frequency is 4.10 eV in the ab plane and 2.30 along c, with a root mean square of 3.60. On their own k-mesh, these sums have 0.43 states per eV and atom at the Fermi level.", "The resistivity times λ is 13.3 × 10⁻¹⁶ Ω m² in the ab plane and 49.8 along c, with a harmonic mean of 17.7."]}, "run_times": {"this_property": ["r²SCAN single point with band energies, 4 runs (6 atoms, 490 k-points): from 8 s (bands at 189 k-points) to 23 s (bands at 320 k-points) on 4 vCPUs, summing to 59 s.", "r²SCAN single point with band energies (6 atoms, 490 k-points, bands at 468 k-points): 5 s on 16 vCPUs (AMD EPYC).", "BoltzTraP2, band interpolation and Boltzmann transport, 3 runs (6 atoms, 6 bands): from 5 s (189 irreducible k-points) to 6 s (84 irreducible k-points) on 4 vCPUs (Intel Xeon), summing to 16 s.", "Together these used 6.3 vCPU-minutes."]}}